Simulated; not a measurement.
{"formula": "HfPd14In", "space_group": "P4/mmm", "property": "electric field gradients and quadrupole couplings", "method": {"name": "r²SCAN", "program": "our DFT code", "known_error": "In our tests on 74 crystals, 83 quadrupole couplings of various elements lay typically 10% from the measured ones, and within 25% four times in five, though small ones can be far off."}, "notes": ["The gradients are for atoms at rest. Vzz is the tensor's principal value of largest size. A coupling is the size of eQVzz/h, for the isotope's tabulated quadrupole moment Q (Stone, IAEA, INDC(NDS)-0833, 2021). A site's number counts its element's sites in the structure's order.", "Spin–orbit coupling is left out, which can move the gradients at and beside Hf and In. In our tests it moved some heavy elements' by next to nothing, and Bi's in Bi₂Se₃ by over half."], "caution": "Some of these results are doubtful; see the notes after them.", "structure": {"cell": {"a": 5.619, "c": 7.818}, "sites": [["Hf", "1a", 0, 0, 0], ["Pd", "1b", 0, 0, 0.5], ["Pd", "1d", 0.5, 0.5, 0.5], ["Pd", "2e", 0, 0.5, 0.5], ["Pd", "2f", 0, 0.5, 0], ["Pd", "8r", 0.2478, 0.2478, 0.2499], ["In", "1c", 0.5, 0.5, 0]], "relaxed_in": "r²SCAN", "starting_structure": "a calculated one from the Alexandria database"}, "values": {"sites": {"Hf": {"Vzz_1e21_V_per_m2": -5.55, "asymmetry": 0.0, "isotope": "177Hf", "quadrupole_coupling_size_MHz": 453, "highest_NQR_line_MHz": 97.0}, "Pd1": {"Vzz_1e21_V_per_m2": -2.13, "asymmetry": 0.0, "isotope": "105Pd", "quadrupole_coupling_size_MHz": 33.9, "highest_NQR_line_MHz": 10.2}, "Pd2": {"Vzz_1e21_V_per_m2": -4.07, "asymmetry": 0.0, "isotope": "105Pd", "quadrupole_coupling_size_MHz": 65.0, "highest_NQR_line_MHz": 19.5}, "Pd3": {"Vzz_1e21_V_per_m2": 0.65, "asymmetry": 0.99, "isotope": "105Pd", "quadrupole_coupling_size_MHz": 10.4, "highest_NQR_line_MHz": 2.74}, "Pd4": {"Vzz_1e21_V_per_m2": 6.98, "asymmetry": 0.84, "isotope": "105Pd", "quadrupole_coupling_size_MHz": 111, "highest_NQR_line_MHz": 30.3}, "Pd5": {"Vzz_1e21_V_per_m2": 3.85, "asymmetry": 0.82, "isotope": "105Pd", "quadrupole_coupling_size_MHz": 61.4, "highest_NQR_line_MHz": 16.7}, "In": {"Vzz_1e21_V_per_m2": -1.0, "asymmetry": 0.0, "Vzz_axis": "along c", "isotope": "115In", "quadrupole_coupling_size_MHz": 18.7, "highest_NQR_line_MHz": 3.12}}}, "ground_state": {"method": "r²SCAN", "program": "our DFT code", "energy_above_hull_meV_per_atom": 28, "magnetic_order": "none"}, "notes_on_the_results": {"notes": ["At In, a coarser mesh of k-points changes the gradient by 7%.", "By Löwdin's projections, In's p orbital along the axis of Vzz holds 0.72 electrons, and the two across it 0.71 each on average. These counts move charge from anions to cations, so they compare only between sites with like neighbours, and to about 0.03 electron. In our tests an imbalance of under 0.2 electron followed the gradient poorly.", "The gradient at Pd1, Pd2, Pd3, Pd4 and Pd5 is what is left of large parts that cancel. In our repeats of gradients over 0.3 × 10²¹ V/m² that passed our other checks, our DFT code's and VASP's sizes differed by over a quarter at 3 of 36 sites of Pd and 12 of 55 of Pt.", "At Hf, Pd1, Pd2, Pd3, Pd4 and Pd5, a coarser mesh of k-points may change the gradient by up to a quarter, or by 0.04 × 10²¹ V/m² where it is small.", "Where the asymmetry is near 1, Vzz's sign and axis say little."]}, "run_times": {"this_property": ["Our DFT code, r²SCAN single point with electric field gradients (16 atoms, 768 k-points): 27 s on 16 vCPUs (Intel Xeon).", "Our DFT code, r²SCAN single point with electric field gradients (16 atoms, 392 k-points): 65 s on 4 vCPUs (Intel Xeon).", "Our DFT code, r²SCAN single point (16 atoms, 864 k-points): 30 s on 16 vCPUs (AMD EPYC).", "Together these used 20 vCPU-minutes."]}}